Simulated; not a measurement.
{"formula": "CuIn4SbS8", "space_group": "R3m", "property": "orbital make-up of the electronic states", "method": {"name": "r²SCAN, with Löwdin's projections of the states", "program": "our DFT code", "known_error": "In our tests on 61 crystals, our DFT code and VASP agreed within 0.05 eV on a centre and 1 point on a share nine times in ten, but another choice of orbitals often changes a share by 10 to 60% of itself, and typically moves a centre by 0.1 eV, or by 0.3 for an early metal's d and 0.7 for a metal's p."}, "notes": ["Our DFT code projects the states on free atoms' orbitals, made orthogonal by Löwdin's method, and our own script averages over energy, so counts and shares are approximate.", "A shell's centre is the mean energy of the middle 80% of its filled states, over all its element's atoms, and its marks are the means around their 10% and 90% points. Its count includes its share of the bonds, so a formally empty shell has one too.", "Energies are from the Fermi level, and states are counted down to −12 eV, or −17 for In 5s, In 5p, Sb 5s, Sb 5p and S 3p. A shell may have gaps between its marks, so its centre is a mean and needn't be a level. Weight in a distant band can pull a mark far out, and the centre too.", "Densities of states are of both spins, and are converged to about 5%, except beside narrow peaks and in dips. Those at the Fermi level are averaged over about 0.1 eV, so beside a steep edge they take in its tail.", "The rest of the states lies in shells that aren't named, such as most elements' outer s, or in no orbital, as between the atoms. Most metals' empty p shells aren't projected on, so their neighbours' counts and shares take in part of that weight.", "These states are calculated without spin–orbit coupling, which would split In 5p and Sb 5p.", "The remaining notes are on the crystal's structure and ground state.", "r²SCAN puts Cu's and Ag's filled d levels too high, so such a compound's gap is typically 0.6 to 1.1 eV too narrow, and can close."], "structure": {"cell": {"a": 7.677, "c": 18.635}, "sites": [["Cu", "3a", 0, 0, 0], ["In", "3a", 0, 0, 0.2478], ["In", "9b", 0.1744, 0.8256, 0.4564], ["Sb", "3a", 0, 0, 0.6308], ["S", "3a", 0, 0, 0.3829], ["S", "3a", 0, 0, 0.8722], ["S", "9b", 0.1666, 0.8334, 0.7108], ["S", "9b", 0.1738, 0.8262, 0.201]], "relaxed_in": "r²SCAN", "starting_structure": "a calculated one from the Alexandria database"}, "values": {"filled_shells": {"Cu 3d": {"electrons_per_atom": 9.8, "centre_eV": -1.6, "lower_mark_eV": -3.3, "upper_mark_eV": -0.7}, "In 5s": {"electrons_per_atom": 0.9, "centre_eV": -7.09, "lower_mark_eV": -13.8, "upper_mark_eV": -4.1}, "In 5p": {"electrons_per_atom": 1.5, "centre_eV": null, "lower_mark_eV": null, "upper_mark_eV": -2.6}, "Sb 5s": {"electrons_per_atom": 1.9, "centre_eV": -7.93, "lower_mark_eV": -13.1, "upper_mark_eV": -0.4}, "Sb 5p": {"electrons_per_atom": 2.2, "centre_eV": null, "lower_mark_eV": null, "upper_mark_eV": -2.4}, "S 3p": {"electrons_per_atom": 4.7, "centre_eV": -3.45, "lower_mark_eV": -6.2, "upper_mark_eV": -1.4}}, "states_at_the_fermi_level_per_eV_per_atom": 0.018, "mean_states_per_eV_per_atom_in_ranges_from_the_fermi_level": {"−1.5 to 0 eV": 0.48, "−0.3 to 0 eV": 0.21, "0 to 0.3 eV": 0.007, "0 to 1.5 eV": 0.08}, "shares_at_the_fermi_level_percent": {"S 3p": 63, "Sb 5s": 18, "Cu 3d": 10, "In 5s": 2, "Sb 5p": 2, "In 5p": 2, "the rest": 3}, "states_at_the_fermi_level_per_eV_per_atom_of_its_element": {"Cu 3d": 0.025, "In 5s": 0.001, "In 5p": 0.001, "Sb 5s": 0.045, "Sb 5p": 0.005, "S 3p": 0.02}}, "ground_state": {"method": "r²SCAN", "program": "our DFT code", "energy_above_hull_meV_per_atom": 39, "magnetic_order": "none"}, "notes_on_the_results": {"notes": ["Part of In 5p lies far down, among the s bands, which pull its lower mark down to −13.9 eV, and can pull its centre too, which comes out at −7.03 eV, so neither is given as a value.", "Part of Sb 5p lies far down, among the s bands, which pull its lower mark down to −12.7 eV, and can pull its centre too, which comes out at −5.24 eV, so neither is given as a value.", "Within 1.5 eV of the Fermi level the density of states, per eV and atom and averaged over about 0.1 eV, is highest (0.98) at −1.35 eV. It stays above half of that from −1.48 to −1.18 eV. Within 1.5 eV of the Fermi level it is lowest (0.007) at +0.10 eV."]}, "run_times": {"this_property": ["Our DFT code, r²SCAN single point with density of states (14 atoms, 6×6×6 k-mesh, 11×11×11 k-mesh for the density of states): 34 s on 16 vCPUs (AMD EPYC)."]}}